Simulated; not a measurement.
{"formula": "Y2MgTe4", "space_group": "C2/m", "property": "band gap", "method": {"name": "HSE06, without phonons or spin–orbit coupling, but for the values that name the coupling", "program": "dft", "known_error": "In our tests on 150 semiconductors to which it gave 1 to 4 eV, HSE06 missed the measured gap by 0.3 eV on average, and was up to about 1 eV too narrow in ionic ones."}, "notes": ["HSE06's band edges were sought on its k-mesh, at points where the ground state's bands lie at or near their edges, and where its own levels pointed to a narrower gap. So a place that symmetry doesn't fix is usually taken from those bands, and is only rough.", "The change that spin–orbit coupling makes to the gap is from HSE06 made self-consistent with it.", "In our tests on 16 gaps under 4 eV, HSE06 with the coupling was 0.2 eV narrower than measured on average, and it can be 1 eV narrower in an ionic crystal.", "Coordinates of k are in the reciprocal axes of the conventional cell."], "structure": {"cell": {"a": 15.713, "b": 4.3, "c": 7.508, "beta": 118.04}, "sites": [["Y", "4i", 0.2622, 0, 0.2751], ["Mg", "2a", 0, 0, 0], ["Te", "4i", 0.1145, 0, 0.4374], ["Te", "4i", 0.3733, 0, 0.0292]], "relaxed_in": "r²SCAN+rVV10", "starting_structure": "a calculated one from the Alexandria database"}, "values": {"band_gap_eV": 1.54, "gap_type": "indirect", "valence_top_at": "Γ", "conduction_bottom_at": "near k = (1, 0.49, −0.5)", "least_direct_gap_eV": 1.69, "least_direct_gap_at": "Γ", "band_gap_with_spin_orbit_eV": 1.25, "least_direct_gap_with_spin_orbit_eV": 1.4}, "ground_state": {"method": "r²SCAN+rVV10", "program": "dft", "energy_above_hull_meV_per_atom": 14, "band_gap_eV": 1.24, "band_gap_with_spin_orbit_eV": 0.97, "magnetic_order": "none"}, "run_times": {"this_property": ["HSE06 single point with band energies, 2 runs (7 atoms): 8 s (16 k-points, bands at 1 k-point) and 22 s (80 k-points, bands at 4 k-points) on 16 vCPUs (AMD EPYC).", "HSE06+SOC single point with band energies (7 atoms, 16 k-points, bands at 1 k-point): 42 s on 16 vCPUs (AMD EPYC).", "Together these used 19 vCPU-minutes."]}}